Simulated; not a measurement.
{"formula": "NaAgCdS2", "space_group": "P3m1", "property": "relaxed structure and formation energy", "method": {"name": "r²SCAN", "program": "dft", "known_error": "On compounds other than oxides and halides in our tests, it missed measured formation enthalpies by 0.06 eV per atom and volumes by 1.6% on average. Its competing phases and elements may have used any of our builds. Put on one zero, their energies agreed within 0.13 meV per atom in nine of ten, but about one magnetic run in fifty ended in another state."}, "notes": ["A learned potential took the relaxation's first steps, and DFT finished it. No distortion of lower symmetry was looked for, except any that an order of spins or orbitals brings, so the crystal may be unstable against one.", "The hull is built from a list of measured and predicted phases of these elements, in the same method. Most of those were relaxed by a learned potential and then loosely by DFT, which in a few left the potential's cell as it was.", "In our tests the cohesive energies of 22 transition metals missed by 0.4 eV per atom on average, and a compound carries its elements' errors in proportion.", "A label such as S1 counts that element's sites, in the structure's order.", "The formation energy is relative to bcc Na, fcc Ag, hcp Cd and orthorhombic S₈.", "Our list of phases has no other structure of this formula, so none was compared.", "r²SCAN puts Cu's and Ag's filled d levels too high, so such a compound's gap is typically 0.6 to 1.1 eV too narrow, and can close."], "caution": "Some of these results are doubtful; see the notes after them.", "values": {"formation_energy_eV_per_atom": -0.75, "energy_above_hull_meV_per_atom": 26, "cohesive_energy_eV_per_atom": 2.93, "band_gap_eV": 0.35, "gap_is_direct": true, "least_direct_gap_eV": 0.35, "density_g_per_cm3": 4.68, "volume_Å3_per_atom": 21.8, "magnetic_order": "none", "dimensions_of_bonding": 3, "is_polar": true, "nearest_neighbours_Å": {"Ag–S": 2.5, "Cd–S": 2.59, "Na–S": 2.94}, "neighbours": {"Na": "6 S (3 at 2.94 and 3 at 3.05 Å) [NaS₆ octahedron]", "Ag": "4 S (3 at 2.50 and 1 at 3.05 Å) and 3 Cd at 3.20 Å [AgS₄ tetrahedron, uneven bonds, angles 102 to 116°]", "Cd": "4 S (1 at 2.59 and 3 at 2.63 Å) and 3 Ag at 3.20 Å [CdS₄ tetrahedron]", "S1": "3 Cd at 2.63 Å, 3 Na at 3.05 Å and 1 Ag at 3.05 Å", "S2": "3 Ag at 2.50 Å, 1 Cd at 2.59 Å and 3 Na at 2.94 Å"}, "shortest_distances_of_other_pairs_Å": {"Na–Ag": 3.26, "Na–Cd": 3.72}, "lowest_mixture_of_other_formulas": [{"formula": "NaAg3S2", "space_group": "Fd-3m", "share_of_atoms": 0.4, "formation_energy_eV_per_atom": -0.458, "structure_is_from": "the Materials Project"}, {"formula": "Na4Cd3S5", "space_group": "Pnma", "share_of_atoms": 0.4, "formation_energy_eV_per_atom": -1.076, "structure_is_by_analogy": true}, {"formula": "CdS", "space_group": "P6_3mc", "share_of_atoms": 0.2, "formation_energy_eV_per_atom": -0.81, "structure_is_from": "the Materials Project"}], "energy_above_that_mixture_meV_per_atom": 26}, "structure": {"cell": {"a": 4.231, "c": 7.03}, "sites": [["Na", "1a", 0, 0, 0], ["Ag", "1b", "1/3", "2/3", 0.3067], ["Cd", "1c", "2/3", "1/3", 0.6017], ["S", "1b", "1/3", "2/3", 0.7413], ["S", "1c", "2/3", "1/3", 0.2335]], "relaxed_in": "r²SCAN", "before_relaxation": {"source": "a calculated one, made by putting other elements into a structure from the Materials Project or the Crystallography Open Database and relaxing it with the learned potential PET-OMat", "space_group": "P3m1", "cell": {"a": 4.262, "c": 7.215}, "sites": [["Na", "1a", 0, 0, 0], ["Ag", "1b", "1/3", "2/3", 0.2947], ["Cd", "1c", "2/3", "1/3", 0.6084], ["S", "1b", "1/3", "2/3", 0.7461], ["S", "1c", "2/3", "1/3", 0.2479]]}}, "notes_on_the_results": {"notes": ["With a gap as narrow as this crystal's, r²SCAN can put the wrong valley lowest, as it does in Ge.", "Through its 6 S, Na shares edges with 6 Na, 3 Ag and 3 Cd, and corners with 6 Ag and 6 Cd. Through its 4 S, Ag shares edges with 3 Na and 3 Cd, and corners with 6 Na and 6 Ag (Ag–S–Ag 116°). Through its 4 S, Cd shares edges with 3 Na and 3 Ag, and corners with 6 Na and 6 Cd (Cd–S–Cd 107°).", "No moments survive from a start with parallel spins.", "The band gap is direct, at Γ."]}, "run_times": {"relaxation_and_ground_state": ["The learned potential PET-MAD, first guess at the structure, which DFT may not use (5 atoms): 15 s on 4 vCPUs (AMD EPYC).", "r²SCAN single point, 5 runs (5 atoms): from 6 s (144 k-points, light settings) to 14 s (450 k-points) on 4 vCPUs (Intel Xeon), summing to 51 s.", "r²SCAN relaxation (5 atoms, 240 k-points, 5 steps): 16 s on 4 vCPUs (Intel Xeon).", "r²SCAN single point with band energies, 2 runs (5 atoms, 243 k-points): 9 s (bands at 4 k-points) and 12 s (bands at 173 k-points) on 4 vCPUs (Intel Xeon).", "Together these used 6.9 vCPU-minutes."]}}